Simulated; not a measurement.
{"material": "Au(111) on BaO(001) (rock salt structure)", "family": "metal films on oxides and halides", "design": {"metal": "Au(111)", "substrate": "BaO(001)"}, "interface": "Au(111) on BaO(001) (rock salt structure)", "metal_structure": "fcc", "model": "A clean film on a clean face, at 0 K. It is strained to a common cell with at least six of its atoms to a layer, and never to a smaller one or a multiple of that, even where the two lattices match, so it usually meets the face at many different sites. The work of adhesion is the work to part them, or twice the metal's surface energy if that is less. The contact angle follows from it by the Young–Dupré equation.", "method": "r²SCAN+rVV10 with PAW at 450 eV, in the DFT code. The learned potential PET-MAD searched for the face's reconstruction and the film's placing, and DFT relaxed the lowest that it found, with the ceramic's lower half held and the film's outer layers rigid. There is no dipole correction. Each material's crystal and surface energy, and an insulator's band edges, were calculated once beforehand, and aren't among this design's timed runs.", "check_against_measurements": {"summary": "The work of adhesion was compared with published wetting, mostly read at second hand (Harding 1970, Ogino 1973, Li 1992, Gladkikh 2015, and others). Nearly all is of liquid drops, whose works were divided by 0.78, the median ratio of the liquids' measured tensions to the calculated surface energies. On 46 pairs, changes were 0.73 J/m² off, against 0.84 for predicting none, but changes of substrate alone were no better than predicting none, and Fe, Co and Ni on silica came out about 1 J/m² too low. So the least change is supported only for a change of metal. A single contact angle, fitted to all pairs, does better, at 0.60. Pairs that reacted in the laboratory were left out, though some are allowed here, such as Ti on MgO. The angle was not scored, and the height and the barrier are unchecked. Three pairs that were found later, on Y₂O₃ and BaTiO₃, were missed by 0.4 to 0.6 J/m², and leave those figures nearly as they are. Only 16 of the listed crystals were compared, so the rest are unchecked, as are films of Sb, Bi and compounds.", "properties": {"work of adhesion": {"bar": "missed, with an error in a change of 0.73 J/m² where at most 0.45 was allowed, and 73% of signs right where 80% were needed", "least_change_taken_as_resolved": "0.8 J/m²"}}, "failed": {"a work of adhesion's change between two substrates": "an error in a change of 0.68 J/m², against a bar of 0.45 and 0.60 for predicting no change"}}, "work_of_adhesion_J_per_m2": 0.8, "work_to_part_J_per_m2": 0.8, "work_to_part_before_sides_relax_J_per_m2": 0.95, "work_to_part_by_PET_MAD_J_per_m2": 0.43, "given_back_as_sides_relax_J_per_m2": {"film": 0.09, "ceramic": 0.06}, "contact_angle_degrees": 110, "metal_surface_energy_J_per_m2": 1.22, "ceramic_surface_energy_mean_of_both_faces_J_per_m2": 0.56, "first_layer_above_highest_ceramic_atom_angstrom": 2.92, "first_layer_to_nearest_ceramic_atom": {"Au–Ba": {"least_angstrom": 3.29, "mean_angstrom": 3.51, "film_atoms": 15, "film_atoms_near_the_least": 11, "near_means_within_angstrom": 0.35}, "Au–O": {"least_angstrom": 2.22, "mean_angstrom": 3.63, "film_atoms": 15, "film_atoms_near_the_least": 1, "near_means_within_angstrom": 0.35}}, "in_the_top_angstrom_of_a_cell_of_the_bare_face": "1 Ba and 1 O", "area_angstrom2": 106.6, "film_principal_strains": [0.007, -0.031], "angle_as_laid_between_film_shortest_in_plane_bond_and_face_shortest_repeat_degrees": 5.2, "k_mesh": [3, 2, 1], "electron_barrier_with_HSE06_edges_eV": 2.64, "ceramic_HSE06_gap_on_its_mesh_eV": 3.27, "barrier_range_over_the_middle_atoms_eV": 0.68, "barrier_definition": "The bulk's HSE06 conduction edge, lined up on the electrostatic potential at the slab's middle atoms, less the slab's r²SCAN+rVV10 Fermi level. The range is the span of those atoms' line-ups. That span is between single sites of a thin, relaxed slab, and isn't the mean's error. In 173 test designs the innermost atoms alone moved the mean by at most about 0.25 eV.", "bulk_HSE06_and_r2SCAN_edges_seconds_on_16_CPUs": 16, "structure_relaxed_by_PET_MAD": {"cell_angstrom": [[3.902, 7.803, 0.0], [-11.705, 3.902, 0.0], [0.0, 0.0, 27.157]], "elements": ["Ba", "Ba", "Ba", "Ba", "Ba", "Ba", "Ba", "O", "O", "O", "O", "O", "O", "O", "Ba", "Ba", "Ba", "Ba", "Ba", "Ba", "Ba", "O", "O", "O", "O", "O", "O", "O", "Ba", "Ba", "Ba", "Ba", "Ba", "Ba", "Ba", "O", "O", "O", "O", "O", "O", "O", "Au", "Au", "Au", "Au", "Au", "Au", "Au", "Au", "Au", "Au", "Au", "Au", "Au", "Au", "Au", "Au", "Au", "Au", "Au", "Au", "Au", "Au", "Au", "Au", "Au", "Au", "Au", "Au", "Au", "Au", "Au", "Au", "Au", "Au", "Au", "Au", "Au", "Au", "Au", "Au", "Au", "Au", "Au", "Au", "Au", "Au", "Au", "Au", "Au", "Au", "Au", "Au", "Au", "Au", "Au", "Au", "Au", "Au", "Au", "Au"], "positions_angstrom": [[-5.854, 5.848, 5.5], [-5.854, 9.75, 5.5], [-1.952, 5.848, 5.5], [-1.952, 9.75, 5.5], [-9.756, 5.848, 5.5], [1.949, 5.848, 5.5], [-1.952, 1.947, 5.5], [-7.83, 7.787, 5.596], [3.875, 7.787, 5.596], [-3.928, 7.787, 5.596], [-7.83, 3.886, 5.596], [-0.027, 3.886, 5.596], [-0.027, 7.787, 5.596], [-3.928, 3.886, 5.596], [-7.803, 3.902, 8.231], [-7.803, 7.803, 8.231], [-3.902, 3.902, 8.231], [-3.902, 7.803, 8.231], [0.0, 0.0, 8.231], [0.0, 3.902, 8.231], [0.0, 7.803, 8.231], [-5.852, 5.852, 8.231], [-5.852, 9.754, 8.231], [-1.951, 5.852, 8.231], [-5.852, 1.951, 8.231], [-9.754, 5.852, 8.231], [1.951, 5.852, 8.231], [-1.951, 1.951, 8.231], [-5.835, 5.824, 11.04], [-5.778, 9.668, 11.074], [-1.963, 5.873, 11.046], [-1.946, 9.751, 11.046], [-9.66, 5.903, 11.068], [1.866, 5.812, 11.064], [-2.02, 2.029, 11.084], [-7.786, 7.798, 10.816], [-11.674, 3.914, 11.302], [-3.891, 7.809, 10.827], [-7.827, 3.902, 10.821], [0.012, 3.938, 10.818], [0.052, 7.832, 10.817], [-3.885, 3.904, 10.826], [-4.295, 2.092, 14.342], [-3.017, 4.684, 14.321], [-5.872, 4.425, 14.346], [-8.739, 4.167, 14.246], [-1.705, 7.302, 14.344], [-4.564, 7.046, 14.3], [-7.437, 6.781, 14.284], [-10.304, 6.49, 14.386], [-1.418, 2.328, 14.408], [-3.286, 9.634, 14.36], [-6.164, 9.396, 14.416], [-8.986, 9.117, 14.364], [-0.148, 4.936, 14.281], [-7.718, 11.699, 13.512], [1.154, 7.552, 14.28], [-2.806, 1.406, 16.832], [-1.497, 4.023, 16.83], [-4.364, 3.756, 16.84], [-7.236, 3.497, 16.828], [-0.186, 6.616, 16.813], [-3.065, 6.356, 16.822], [-5.927, 6.103, 16.809], [-8.781, 5.834, 16.809], [-11.646, 5.557, 16.806], [-1.763, 8.956, 16.84], [-4.628, 8.699, 16.845], [-7.494, 8.441, 16.848], [-10.348, 8.184, 16.835], [-6.196, 11.066, 16.751], [-9.015, 10.809, 16.733], [-1.318, 0.73, 19.29], [-0.017, 3.331, 19.29], [-2.878, 3.071, 19.29], [-5.74, 2.811, 19.29], [1.283, 5.932, 19.29], [-1.578, 5.672, 19.29], [-4.439, 5.412, 19.29], [-7.3, 5.152, 19.29], [-10.161, 4.892, 19.29], [-0.277, 8.273, 19.29], [-3.138, 8.013, 19.29], [-6.0, 7.753, 19.29], [-8.861, 7.493, 19.29], [-4.699, 10.354, 19.29], [-7.56, 10.094, 19.29], [-4.266, 2.118, 21.657], [-2.965, 4.719, 21.657], [-5.826, 4.458, 21.657], [-8.687, 4.198, 21.657], [-1.664, 7.32, 21.657], [-4.526, 7.06, 21.657], [-7.387, 6.799, 21.657], [-10.248, 6.539, 21.657], [-1.404, 2.378, 21.657], [-3.225, 9.661, 21.657], [-6.086, 9.4, 21.657], [-8.948, 9.14, 21.657], [-0.104, 4.979, 21.657], [-7.647, 11.742, 21.657], [1.197, 7.58, 21.657]]}, "structure_relaxed_by_DFT": {"cell_angstrom": [[3.902, 7.803, 0.0], [-11.705, 3.902, 0.0], [0.0, 0.0, 27.157]], "elements": ["Ba", "Ba", "Ba", "Ba", "Ba", "Ba", "Ba", "O", "O", "O", "O", "O", "O", "O", "Ba", "Ba", "Ba", "Ba", "Ba", "Ba", "Ba", "O", "O", "O", "O", "O", "O", "O", "Ba", "Ba", "Ba", "Ba", "Ba", "Ba", "Ba", "O", "O", "O", "O", "O", "O", "O", "Au", "Au", "Au", "Au", "Au", "Au", "Au", "Au", "Au", "Au", "Au", "Au", "Au", "Au", "Au", "Au", "Au", "Au", "Au", "Au", "Au", "Au", "Au", "Au", "Au", "Au", "Au", "Au", "Au", "Au", "Au", "Au", "Au", "Au", "Au", "Au", "Au", "Au", "Au", "Au", "Au", "Au", "Au", "Au", "Au", "Au", "Au", "Au", "Au", "Au", "Au", "Au", "Au", "Au", "Au", "Au", "Au", "Au", "Au", "Au"], "positions_angstrom": [[-5.854, 5.848, 5.5], [-5.854, 9.75, 5.5], [-1.952, 5.848, 5.5], [-1.952, 9.75, 5.5], [-9.756, 5.848, 5.5], [1.949, 5.848, 5.5], [-1.952, 1.947, 5.5], [-7.83, 7.787, 5.596], [3.875, 7.787, 5.596], [-3.928, 7.787, 5.596], [-7.83, 3.886, 5.596], [-0.027, 3.886, 5.596], [-0.027, 7.787, 5.596], [-3.928, 3.886, 5.596], [-7.803, 3.902, 8.231], [-7.803, 7.803, 8.231], [-3.902, 3.902, 8.231], [-3.902, 7.803, 8.231], [0.0, 0.0, 8.231], [0.0, 3.902, 8.231], [0.0, 7.803, 8.231], [-5.852, 5.852, 8.231], [-5.852, 9.754, 8.231], [-1.951, 5.852, 8.231], [-5.852, 1.951, 8.231], [-9.754, 5.852, 8.231], [1.951, 5.852, 8.231], [-1.951, 1.951, 8.231], [-5.842, 5.828, 11.007], [-5.797, 9.689, 11.029], [-1.964, 5.879, 11.01], [-1.954, 9.756, 11.026], [-9.688, 5.893, 11.012], [1.877, 5.817, 11.014], [-2.014, 2.024, 11.022], [-7.805, 7.777, 10.815], [-11.708, 3.913, 11.213], [-3.92, 7.795, 10.824], [-7.843, 3.883, 10.813], [-0.005, 3.933, 10.811], [0.027, 7.818, 10.814], [-3.899, 3.905, 10.818], [-4.408, 2.152, 14.207], [-3.135, 4.728, 14.143], [-5.988, 4.49, 14.204], [-8.845, 4.225, 14.094], [-1.814, 7.354, 14.191], [-4.663, 7.116, 14.116], [-7.541, 6.85, 14.096], [-10.414, 6.554, 14.23], [-1.529, 2.368, 14.276], [-3.389, 9.697, 14.213], [-6.271, 9.458, 14.28], [-9.103, 9.17, 14.232], [-0.265, 4.986, 14.125], [-7.816, 11.746, 13.431], [1.03, 7.606, 14.086], [-2.864, 1.418, 16.626], [-1.552, 4.048, 16.617], [-4.415, 3.781, 16.628], [-7.289, 3.52, 16.625], [-0.232, 6.636, 16.595], [-3.122, 6.373, 16.601], [-5.982, 6.132, 16.588], [-8.831, 5.858, 16.585], [-11.699, 5.577, 16.599], [-1.821, 8.973, 16.629], [-4.687, 8.716, 16.63], [-7.556, 8.461, 16.639], [-10.405, 8.204, 16.632], [-6.245, 11.094, 16.572], [-9.059, 10.848, 16.518], [-1.249, 0.681, 19.003], [0.052, 3.282, 19.003], [-2.81, 3.022, 19.003], [-5.671, 2.762, 19.003], [1.352, 5.883, 19.003], [-1.509, 5.623, 19.003], [-4.37, 5.363, 19.003], [-7.231, 5.103, 19.003], [-10.093, 4.843, 19.003], [-0.208, 8.224, 19.003], [-3.07, 7.964, 19.003], [-5.931, 7.704, 19.003], [-8.792, 7.444, 19.003], [-4.63, 10.305, 19.003], [-7.492, 10.045, 19.003], [-4.197, 2.068, 21.371], [-2.896, 4.669, 21.371], [-5.758, 4.409, 21.371], [-8.619, 4.149, 21.371], [-1.596, 7.27, 21.371], [-4.457, 7.01, 21.371], [-7.318, 6.75, 21.371], [-10.179, 6.49, 21.371], [-1.336, 2.328, 21.371], [-3.156, 9.611, 21.371], [-6.018, 9.351, 21.371], [-8.879, 9.091, 21.371], [-0.035, 4.93, 21.371], [-7.578, 11.692, 21.371], [1.266, 7.531, 21.371]]}, "notes_on_the_results": {"warnings": ["The ceramic's top, from which the height is taken, is at its highest O, and 0.25 Å above the bare face's. Of the atoms in its outer 1 Å, 1 of 7 O has risen by 0.35 Å. The rest have kept their heights within 0.1 Å."]}, "run_times": ["search of a film's placings with PET-MAD (102 atoms): 77 s on 16 vCPUs (Intel Xeon).", "r²SCAN+rVV10 relaxation of a slab, 5 runs (42 to 102 atoms): 16 to 547 s each on 16 vCPUs (AMD EPYC, Intel Xeon).", "r²SCAN+rVV10 levels of a slab (102 atoms): 84 s on 16 vCPUs (AMD EPYC)."]}